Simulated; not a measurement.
{"formula": "Ba3Ho4O9", "space_group": "R32", "property": "elastic stiffness", "method": {"name": "r²SCAN, from the stresses under strains of about 1% with the atoms relaxed, at 0 K", "program": "our DFT code", "known_error": "In our tests of r²SCAN on semiconductors and insulators without moments, the bulk modulus was typically 6% from the measured one (167 crystals), and the shear modulus 4%, mostly too high (57)."}, "notes": ["The constants are the independent ones, in Voigt's notation, with x along a and y in the plane of a and b.", "The first three moduli are a polycrystal's, as Hill's means of Reuss's and Voigt's bounds, and they give the sound speeds and the Debye temperature. The hydrostatic bulk modulus is a single crystal's, in the limit of zero pressure. The minimum conductivity is Cahill's estimate of what vibrations alone would carry in the same solid fully disordered, at high temperature, and isn't the crystal's.", "An elastically stable crystal can still have unstable vibrations.", "With 4f held in the core, any softening from those electrons' order or their response to a strain is left out. In our tests on 19 such crystals of trivalent lanthanides, eight of them elements, the bulk modulus was typically 4% from the measured one.", "The remaining notes are on the crystal's structure and ground state.", "Ho is calculated as trivalent, with its 4f electrons held in the core, so their moment and levels are left out. Its PAW file is pslibrary's, regenerated with an added f projector that was set by agreement with VASP.", "The gap in r²SCAN is usually too narrow, but the 4f levels that are left out, above all Pr's and Tb's, can really lie inside a wide gap, and make the real one narrower still."], "caution": "The crystal's structure or ground state is in some doubt; see the notes after the results.", "structure": {"cell": {"a": 6.066, "c": 25.263}, "sites": [["Ba", "3a", 0, 0, 0], ["Ba", "6c", 0, 0, 0.4174], ["Ho", "6c", 0, 0, 0.1568], ["Ho", "6c", 0, 0, 0.2819], ["O", "9d", 0.4393, 0, 0], ["O", "18f", 0.0135, 0.5643, 0.4438]], "relaxed_in": "r²SCAN", "starting_structure": "a calculated one from the Materials Project"}, "values": {"bulk_modulus_GPa": 115, "shear_modulus_GPa": 53.6, "young_modulus_GPa": 139, "poisson_ratio": 0.3, "elastically_stable": true, "elastic_constants_GPa": {"C11": 199, "C12": 88.2, "C13": 60.0, "C33": 221, "C44": 42.5, "C14": -5.1}, "density_g_per_cm3": 7.52, "hydrostatic_bulk_modulus_GPa": 115, "bulk_modulus_bounds_GPa": [115, 115], "shear_modulus_bounds_GPa": [51.8, 55.4], "universal_anisotropy_index": 0.35, "bulk_over_shear_modulus": 2.14, "young_moduli_along_x_y_z_GPa": [153, 153, 196], "linear_compressibilities_along_x_y_z_per_TPa": [2.86, 2.86, 2.97], "longitudinal_sound_speed_km_per_s": 4.98, "transverse_sound_speed_km_per_s": 2.67, "mean_sound_speed_km_per_s": 2.98, "debye_temperature_K": 347, "minimum_lattice_thermal_conductivity_W_per_m_K": 0.88}, "ground_state": {"method": "r²SCAN", "program": "our DFT code", "energy_above_hull_meV_per_atom": 24, "magnetic_order_without_4f_moments": "none"}, "notes_on_the_results": {"notes": ["The remaining notes are on the crystal's structure and ground state.", "The crystal's relaxation began in space group R3 with 16 atoms in the primitive cell, and ended within 0.03 Å of the higher symmetry of space group R32.", "The crystal lies 24 meV per atom above another structure of this formula, one from our own calculations in space group R-3c."]}, "run_times": {"this_property": ["Our DFT code, r²SCAN relaxation in a fixed cell for the elastic constants, 5 runs (16 atoms, 81 k-points): from 9 s (1 step) to 54 s (4 steps) on 16 vCPUs (AMD EPYC), summing to 2.9 min."]}}